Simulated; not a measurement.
{"formula": "K2Pb(SeO4)2", "space_group": "R-3m", "property": "band gap", "method": {"name": "HSE06, without phonons or spin–orbit coupling, but for the values that name the coupling", "program": "dft", "known_error": "In our tests on 56 compounds of Tl, Pb or Bi, HSE06 without spin–orbit coupling missed the measured gap by 0.5 eV on average, and was usually too wide."}, "notes": ["HSE06's band edges were sought on its k-mesh, at points where the ground state's bands lie at or near their edges, and where its own levels pointed to a narrower gap. So a place that symmetry doesn't fix is usually taken from those bands, and is only rough.", "The change that spin–orbit coupling makes to the gap is from HSE06 made self-consistent with it.", "In our tests on 16 gaps under 4 eV, HSE06 with the coupling was 0.2 eV narrower than measured on average, and it can be 1 eV narrower in an ionic crystal.", "Coordinates of k are in the reciprocal axes of the conventional cell."], "structure": {"cell": {"a": 5.699, "c": 21.149}, "sites": [["K", "6c", 0, 0, 0.1996], ["Pb", "3a", 0, 0, 0], ["Se", "6c", 0, 0, 0.4012], ["O", "6c", 0, 0, 0.3238], ["O", "18h", 0.1578, 0.8422, 0.5726]], "relaxed_in": "r²SCAN", "starting_structure": "a calculated one, made by putting other elements into a structure from the Materials Project or the Crystallography Open Database and relaxing it with the learned potential PET-OMat"}, "values": {"band_gap_eV": 5.3, "gap_type": "indirect", "valence_top_at": "near k = (0.27, 0.36, 1)", "conduction_bottom_at": "zone-boundary point k = (0, 0, 1.5)", "least_direct_gap_eV": 5.73, "least_direct_gap_at": "zone-boundary point k = (0.5, 0, 0.5)", "band_gap_with_spin_orbit_eV": 4.9, "least_direct_gap_with_spin_orbit_eV": 5.29}, "ground_state": {"method": "r²SCAN", "program": "dft", "energy_above_hull_meV_per_atom": 0, "band_gap_eV": 4.32, "band_gap_with_spin_orbit_eV": 3.97, "magnetic_order": "none"}, "run_times": {"this_property": ["HSE06 single point with band energies, 2 runs (13 atoms, bands at 3 k-points): 10 s (25 k-points) and 12 s (36 k-points) on 16 vCPUs (AMD EPYC).", "HSE06+SOC single point with band energies (13 atoms, 25 k-points, bands at 3 k-points): 71 s on 16 vCPUs (AMD EPYC).", "Together these used 25 vCPU-minutes."]}}